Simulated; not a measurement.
{"formula": "GdYRu2Si4", "space_group": "Pm", "property": "plasma frequency and Fermi velocity", "method": {"name": "r²SCAN", "program": "The DFT code and BoltzTraP2 26.3.1", "known_error": "In our tests on 28 metals, its plasma frequencies missed the measured ones by 13% in the median and were mostly too high, most of all in the magnets Fe and FeSn, at 1.7 and 2.6 times the measured."}, "notes": ["BoltzTraP2 interpolated the bands from 414 irreducible k-points. The sums over the Fermi surface are at 300 K, without spin–orbit coupling. The plasma frequency is Drude's, unscreened. All electrons are taken to have one mean free path λ, which isn't calculated. Correlations that make electrons heavier are left out.", "These are the figures of the magnetic order that is given, and can change much with that order.", "The remaining notes are on the crystal's structure and ground state.", "r²SCAN can choose the wrong magnetic order in a metal."], "caution": "The crystal's structure or ground state is in some doubt; see the notes after the results.", "values": {"plasma_frequency_eV": 3.68, "rms_fermi_velocity_1e5_m_per_s": 4.84, "resistivity_times_mean_free_path_1e-16_ohm_m2": 19.8, "lowest_plasma_frequency_eV": 2.79, "highest_plasma_frequency_eV": 4.18, "resistivity_times_mean_free_path_along_best_axis_1e-16_ohm_m2": 15.6, "resistivity_times_mean_free_path_along_worst_axis_1e-16_ohm_m2": 30.7, "spin_polarisation_of_current_percent": 3}, "structure": {"cell": {"a": 4.426, "b": 4.008, "c": 8.173, "beta": 101.72}, "sites": [["Gd", "1a", 0, 0, 0], ["Y", "1b", 0.1663, 0.5, 0.4023], ["Ru", "1a", 0.6996, 0, 0.5855], ["Ru", "1b", 0.465, 0.5, 0.8141], ["Si", "1a", 0.2472, 0, 0.6905], ["Si", "1a", 0.6165, 0, 0.2914], ["Si", "1b", 0.5485, 0.5, 0.1095], ["Si", "1b", 0.9176, 0.5, 0.7093]], "relaxed_in": "r²SCAN", "starting_structure": "a calculated one from the Open Quantum Materials Database"}, "ground_state": {"method": "r²SCAN", "program": "dft", "energy_above_hull_meV_per_atom": 0, "magnetic_order": "ferromagnetic", "kind_of_order_is_decided_in_this_method": false}, "notes_on_the_results": {"notes": ["The plasma frequency is 4.18 eV along b, 3.91 normal to the bc plane and 2.79 along c, with a root mean square of 3.68.", "The resistivity times λ is 15.6 × 10⁻¹⁶ Ω m² along b, 18.4 normal to the bc plane and 30.7 along c, with a harmonic mean of 19.8.", "The mean plasma frequency is 2.64 eV for the majority spin and 2.56 eV for the minority spin, which add in squares. In these sums the two spins have 0.17 and 0.22 states per eV and atom, with root-mean-square velocities of 5.26 and 4.49 × 10⁵ m/s. With one relaxation time, the current's spin polarisation is 3%, in favour of the majority spin.", "The remaining notes are on the crystal's structure and ground state.", "The magnetic order is undecided, since the lowest states are too close to rank with confidence."]}, "run_times": {"this_property": ["r²SCAN single point with band energies, 3 runs (8 atoms, 600 k-points, spin-polarised): from 17 s (bands at 158 k-points) to 64 s (bands at 320 k-points) on 16 vCPUs, summing to 1.7 min.", "BoltzTraP2, band interpolation and Boltzmann transport, 2 runs (8 atoms, 8 bands): 5 s (158 irreducible k-points) and 6 s (414 irreducible k-points) on 4 vCPUs (AMD EPYC).", "Together these used 28 vCPU-minutes."]}}